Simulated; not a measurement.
{"formula": "TlNi2S2", "space_group": "I4/mmm", "property": "phonon spectrum", "method": {"name": "harmonic phonons by finite displacements in r²SCAN", "program": "The DFT code for the forces and phonopy 4.13 for the interpolation, with our own scripts for the force constants and sums", "known_error": "In our tests on crystals that r²SCAN makes magnetic metals, the highest optical frequency at Γ, without any longitudinal shift, was typically 4% from the measured one and at worst 19% (12 crystals), but it gave a stable ferromagnet (hcp Co) a large imaginary mode in two programs."}, "notes": ["The force constants are from frozen waves at 15 distinct wavevectors, on a superlattice that is at least 14 Å across. The softest waves were calculated again with more k-points.", "The electrons are smeared by 0.15 eV, which weakens any anomaly that comes from the Fermi surface.", "The sums over the modes are given whether or not the crystal survives to each temperature, and leave out anharmonicity, thermal expansion, the electrons' part and the spins' part.", "The k-points can move a metal's low modes far: in our tests a denser mesh raised one by half in one metal, and made a large imaginary one real in another.", "The spectrum is that of this magnetic state, and weak moments that the real metal lacks could hide an instability.", "An instability that the Fermi surface causes between the calculated wavevectors could be missed, as could a weak one to a uniform strain.", "The Debye temperature is that of a Debye spectrum with the same mean frequency, and can lie far from the usual one, which rests on the sound waves.", "The dispersion's lines are in the reciprocal axes of the conventional cell, and run from Γ up to the wave that doubles the primitive cell. A point with * is interpolated, which is least sure for the lowest branches, and can make a real mode imaginary.", "Wavevectors q are in the reciprocal axes of the conventional cell.", "The vibrations are calculated without spin–orbit coupling, which can shift them with such heavy atoms.", "The remaining notes are on the crystal's structure and ground state.", "r²SCAN can give a metal moments that are too large, or that the real one lacks, and can choose the wrong order."], "caution": "The crystal's structure or ground state is in some doubt; see the notes after the results.", "values": {"has_imaginary_modes": false, "highest_frequency_cm-1": 314, "optical_frequencies_at_gamma_cm-1": [34, 34, 63, 127, 152, 152, 241, 241, 273, 273, 287, 314], "frequencies_at_zone_boundary_cm-1": {"q = (1/2, 0, 1/2)": [18, 31, 53, 77, 79, 122, 125, 171, 171, 251, 254, 259, 262, 277, 282], "q = (0, 0, 1)": [23, 23, 34, 34, 41, 72, 130, 148, 148, 240, 240, 272, 272, 290, 296], "q = (1/2, 1/2, 0)": [28, 46, 46, 52, 52, 124, 135, 147, 147, 258, 258, 286, 290, 290, 293]}, "dispersion_cm-1": {"(ζ, 0, 0)": {"ζ = 0": [0, 0, 0, 34, 34, 63, 127, 152, 152, 241, 241, 273, 273, 287, 314], "ζ = 1/4": [19, 30, 43, 60, 75, 87, 140, 145, 170, 242, 252, 264, 266, 286, 286], "ζ = 1/2": [18, 31, 53, 77, 79, 122, 125, 171, 171, 251, 254, 258, 264, 278, 281], "ζ = 3/4": [20, 34, 38, 61, 74, 84, 140, 144, 172, 241, 249, 262, 266, 282, 296], "ζ = 1": [23, 23, 34, 34, 41, 72, 130, 148, 148, 240, 240, 272, 272, 290, 296]}, "(ζ, ζ, 0)": {"ζ = 0": [0, 0, 0, 34, 34, 63, 127, 152, 152, 241, 241, 273, 273, 287, 314], "ζ = 1/8*": [23, 25, 30, 48, 59, 82, 129, 151, 162, 238, 249, 266, 271, 288, 300], "ζ = 1/4": [29, 38, 43, 51, 61, 131, 134, 146, 171, 240, 256, 269, 272, 281, 293], "ζ = 3/8*": [28, 36, 48, 50, 57, 138, 139, 142, 158, 252, 254, 284, 285, 287, 292], "ζ = 1/2": [28, 46, 46, 52, 52, 124, 135, 147, 147, 258, 258, 286, 290, 290, 293]}, "(0, 0, ζ)": {"ζ = 0": [0, 0, 0, 34, 34, 63, 127, 152, 152, 241, 241, 273, 273, 287, 314], "ζ = 1/4*": [8, 8, 19, 34, 34, 64, 127, 152, 152, 241, 241, 273, 273, 287, 313], "ζ = 1/2": [16, 16, 33, 34, 34, 65, 128, 150, 150, 240, 240, 273, 273, 287, 308], "ζ = 3/4*": [21, 21, 34, 34, 40, 70, 129, 149, 149, 240, 240, 272, 272, 288, 301], "ζ = 1": [23, 23, 34, 34, 41, 72, 130, 148, 148, 240, 240, 272, 272, 290, 296]}}, "density_of_states": {"bin_width_cm-1": 20, "percent_of_modes": [1, 13, 12, 7, 2, 2, 8, 9, 6, 0, 0, 1, 12, 13, 12, 0]}, "mean_frequency_cm-1": 161, "mean_frequency_by_element_cm-1": {"Tl": 37, "Ni": 157, "S": 226}, "debye_temperature_of_the_mean_frequency_K": 308, "widest_gap_cm-1": 61, "branch_groups": [{"branches": 9, "range_cm-1": [0, 176], "kinetic_energy_percent": {"Ni": 49, "Tl": 33, "S": 18}}, {"branches": 6, "range_cm-1": [237, 314], "kinetic_energy_percent": {"S": 73, "Ni": 27}}], "zero_point_energy_meV_per_atom": 29.9, "vibrational_free_energy_meV_per_atom": {"50 K": 28, "100 K": 22, "200 K": -3, "298 K": -38, "600 K": -189, "1000 K": -449}, "vibrational_entropy_J_per_K_mol_atoms": {"50 K": 8.0, "100 K": 16.7, "200 K": 29.9, "298 K": 39.0, "600 K": 55.8, "1000 K": 68.4}, "isochoric_heat_capacity_J_per_K_mol_atoms": {"50 K": 9.4, "100 K": 16.0, "200 K": 21.7, "298 K": 23.4, "600 K": 24.5, "1000 K": 24.8}, "isochoric_specific_heat_at_298_K_J_per_g_K": 0.303, "mean_on_site_force_constant_N_per_m": {"Tl": 19, "Ni": 106, "S": 108}, "rms_displacement_along_one_axis_at_298_K_Å": {"Tl": 0.186, "Ni": 0.121, "S": 0.116}, "rms_displacement_along_one_axis_at_0_K_Å": {"Tl": 0.05, "Ni": 0.05, "S": 0.055}, "rms_displacement_by_axis_at_298_K_Å": {"Tl": {"c": 0.192, "perpendicular to c": 0.184}, "Ni": {"c": 0.161, "perpendicular to c": 0.094}, "S": {"c": 0.123, "perpendicular to c": 0.113}}}, "measured": ["Measured: Debye temperature 197 K (ThCr2Si2-type tetragonal, single crystal, calorimetric, specific heat at 1 T)."], "structure": {"cell": {"a": 3.671, "c": 13.64}, "sites": [["Tl", "2a", 0, 0, 0], ["Ni", "4d", 0, 0.5, 0.25], ["S", "4e", 0, 0, 0.3484]], "relaxed_in": "r²SCAN", "starting_structure": "a measured one from the Crystallography Open Database"}, "ground_state": {"method": "r²SCAN", "program": "dft", "energy_above_hull_meV_per_atom": 55, "magnetic_order": "antiferromagnetic", "kind_of_order_is_decided_in_this_method": false}, "notes_on_the_results": {"notes": ["The zone's boundary is listed only where a wave doubles the cell. The softest mode there has 100% of its kinetic energy on Tl, and moves the atoms mostly perpendicular to c. Tl moves furthest.", "The forces are those of its calculated antiferromagnetic order at 0 K.", "The remaining notes are on the crystal's structure and ground state.", "Its cell's c ends 7% longer than in the measured structure from which it began, which is beyond the usual error.", "The magnetic order is undecided, since the lowest states are too close to rank with confidence."]}, "run_times": {"this_property": ["r²SCAN single point, 62 runs (spin-polarised): from 10 s (10 atoms, 512 k-points) to 14 min (40 atoms, 128 k-points) on 16 vCPUs, summing to 5.5 h.", "phonopy, phonon spectrum and thermal properties from given force constants (5 atoms): 2 s on 4 vCPUs (Intel Xeon).", "phonopy, phonon density of states from given force constants (5 atoms): 2 s on 4 vCPUs (Intel Xeon).", "phonopy, phonon dispersion from given force constants (5 atoms): 1 s on 4 vCPUs (Intel Xeon).", "Together these used 89 vCPU-hours."]}}